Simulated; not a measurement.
{"formula": "LaY2In", "space_group": "P4/mmm", "property": "plasma frequency and Fermi velocity", "method": {"name": "r²SCAN", "program": "The DFT code and BoltzTraP2 26.3.1", "known_error": "In our tests on 28 metals, its plasma frequencies missed the measured ones by 13% in the median and were mostly too high, most of all in the magnets Fe and FeSn, at 1.7 and 2.6 times the measured."}, "notes": ["BoltzTraP2 interpolated the bands from 165 irreducible k-points. The sums over the Fermi surface are at 300 K, without spin–orbit coupling. The plasma frequency is Drude's, unscreened. All electrons are taken to have one mean free path λ, which isn't calculated. Correlations that make electrons heavier are left out.", "These are the figures of the magnetic order that is given, and can change much with that order."], "caution": "The crystal's structure or ground state is in some doubt; see the notes after the results.", "structure": {"cell": {"a": 3.744, "c": 8.914}, "sites": [["La", "1a", 0, 0, 0], ["Y", "2h", 0.5, 0.5, 0.2857], ["In", "1b", 0, 0, 0.5]], "relaxed_in": "r²SCAN", "starting_structure": "a calculated one from the Alexandria database"}, "values": {"plasma_frequency_eV": 3.45, "rms_fermi_velocity_1e5_m_per_s": 4.78, "resistivity_times_mean_free_path_1e-16_ohm_m2": 20.3, "lowest_plasma_frequency_eV": 2.02, "highest_plasma_frequency_eV": 3.98, "resistivity_times_mean_free_path_along_best_axis_1e-16_ohm_m2": 15.5, "resistivity_times_mean_free_path_along_worst_axis_1e-16_ohm_m2": 51.9}, "ground_state": {"method": "r²SCAN", "program": "dft", "energy_above_hull_meV_per_atom": 47, "magnetic_order": "antiferromagnetic"}, "notes_on_the_results": {"notes": ["The plasma frequency is 3.98 eV in the ab plane and 2.02 along c, with a root mean square of 3.45. On their own k-mesh, these sums have 0.62 states per eV and atom at the Fermi level.", "The resistivity times λ is 15.5 × 10⁻¹⁶ Ω m² in the ab plane and 51.9 along c, with a harmonic mean of 20.3.", "The remaining notes are on the crystal's structure and ground state.", "DFT often gives a metal weak moments that the real one lacks, so this one's may not be real."]}, "run_times": {"this_property": ["r²SCAN single point with band energies, 3 runs (4 atoms, 1,620 k-points, spin-polarised): from 20 s (bands at 72 k-points) to 26 s (bands at 165 k-points) on 16 vCPUs (AMD EPYC), summing to 70 s.", "BoltzTraP2, band interpolation and Boltzmann transport, 2 runs (4 atoms, 8 bands): 6 s (72 irreducible k-points) and 6 s (165 irreducible k-points) on 4 vCPUs (AMD EPYC).", "Together these used 19 vCPU-minutes."]}}